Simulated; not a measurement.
{"material": "amorphous SiO₂/largely crystalline HfO₂ with an oxide layer of 75% Nb and 25% Th", "family": "dipole layers between amorphous silica and largely crystalline hafnia", "design": {"dopant": "Nb", "codopant": "Th", "share": 25}, "added_cations_1e14_per_cm2": {"Nb": 5.44, "Th": 1.81}, "method": "Learned potentials made this structure. NEP89 quenched the two films, and PET-MAD relaxed them, and then, with every mass set to 25 u, melted the middle of the stack at 5000 K, held it at 3200 K for 4.5 ps, cooled it to 1400 K in 9 ps and then to 100 K, and relaxed it. r²SCAN at 500 eV (PAW, Γ point, dipole correction) then relaxed it for up to 12 steps, towards 0.12 eV/Å. Atoms tagged 0 stayed where the potentials put them, and those tagged 2 moved as one body. The undoped stacks' and crystalline oxides' values were calculated beforehand in the DFT code, with the same PAW files. A threshold shift is the vacuum step of a blank, which is the same stack with a layer of HfO₂, less this stack's.", "check_against_measurements": "This method missed its check: for six elements, differences between mean shifts were 0.32 V off, where 0.25 was allowed and predicting no change gives 0.44. That supports a large change's direction, and not its size. The other quantities are unchecked. No measured shift was compared for Nb. No measured shift was compared for Th.", "limits": "There is no silicon channel, gate metal or fixed charge, and the layer was put at the interface by hand. The potentials have no explicit long-range electrostatics. PET-MAD's energies favour large dipoles more than r²SCAN's do, so it probably exaggerates differences between layers. The slab's free faces can set its gap. The melt's height is fixed by an assumed volume for each oxide, which the added thickness mostly repeats.", "note": "This is one small glass. Its step scatters from glass to glass by 0.6 to 1.2 V, depending on the layer, so only the mean of many is a prediction. A state's shares are as the DFT code divides it among the atoms, and another division would give other shares.", "zero_of_the_shifts": "The blank only adds HfO₂ to HfO₂, which should shift nothing, yet its vacuum step lies 0.26 ± 0.05 V from that of the stack with no layer, for an unknown cause. So the zero of these shifts is unsure by about that much, and those from the blank were mostly more negative than the measured ones. This layer's mean shift is negative from the blank and positive from the stack with no layer, so the calculation doesn't show which way it moves a threshold.", "threshold_shift_of_all_cells_V": {"mean": -0.131, "standard_error": 0.058, "cells": 126, "mean_from_the_stack_with_no_layer": 0.15}, "r2SCAN": {"vacuum_step_hafnia_less_silica_eV": -1.85, "slab_gap_eV": 3.827, "highest_filled_state_shares": {"O": 0.95, "Si": 0.0, "Hf": 0.05, "Nb": 0.0, "Th": 0.0}, "lowest_empty_state_shares": {"O": 0.33, "Si": 0.01, "Hf": 0.03, "Nb": 0.6, "Th": 0.03}, "threshold_shift_V": 0.233, "largest_force_left_eV_per_angstrom": 0.114, "dopants": {"Nb": {"effective_coordination_number": 4.32, "oxygen_bond_angstrom": 1.893, "share_of_its_oxygens_on_Si": 0.33, "share_of_its_oxygens_on_Hf": 0.29}, "Th": {"effective_coordination_number": 6.22, "oxygen_bond_angstrom": 2.338, "share_of_its_oxygens_on_Si": 0.14, "share_of_its_oxygens_on_Hf": 0.29}}, "Si_O_Si_bridges": 43, "oxygens_on_one_Si": 10, "O_O_bonds": 0}, "structure_from_the_learned_potentials": {"cell_angstrom": [10.5, 10.5, 30.0], "elements": "O O O O Si O Si O O O O O Si O O Si Si Si O Si Si O O O Si O Si O O Si O O O Si O O O O O Si Si O O Si O O O O O Si Si O O O O O O Si Si O Si O O O Si Si O O Si O O Si O O Hf Hf O O O O O O O O O Hf Hf O Hf O Hf Hf Hf Hf O O Hf O Hf O O O O O O O O Hf Hf O Hf Hf Hf O O O Hf O O O O O O Hf O Hf O O O O O O Hf Hf O O O Hf O O O O Hf Hf O O Nb O O O Nb O O Nb O O Th O O Nb O Nb O O O O O O O Th Nb", "tags": "101100001101111010111001000011101101111100010001011101000000111001010010112112121122211212111222212212111212222211222221211211111212212111122212111111111111111111111111111", "positions_angstrom": [[4.205, 8.633, 9.938], [8.443, 6.073, 7.957], [6.411, 4.68, 12.304], [5.178, 9.873, 12.118], [9.724, 2.888, 8.438], [2.887, 0.908, 8.143], [4.263, 3.494, 7.11], [10.034, 6.24, 5.947], [2.273, 6.841, 10.581], [0.721, 8.901, 10.339], [4.219, 4.968, 6.444], [10.075, 6.566, 10.383], [3.487, 1.801, 9.408], [4.757, 6.204, 10.821], [0.882, 8.551, 15.367], [7.697, 0.242, 5.968], [1.986, 2.147, 12.19], [8.454, 5.959, 6.324], [7.002, 2.644, 10.599], [1.171, 4.231, 14.209], [5.452, 5.997, 12.285], [3.634, 6.554, 8.305], [2.22, 6.694, 6.141], [8.684, 0.748, 11.936], [1.938, 1.7, 7.056], [7.77, 4.581, 5.733], [6.352, 8.117, 6.227], [4.83, 7.526, 6.083], [7.795, 5.298, 10.244], [5.128, 9.874, 10.51], [8.855, 3.418, 11.834], [3.028, 2.708, 6.354], [8.91, 8.823, 9.115], [9.126, 5.666, 9.391], [8.655, 2.882, 7.251], [9.336, 1.844, 9.624], [9.906, 9.522, 13.408], [3.036, 1.624, 13.326], [2.544, 2.225, 10.674], [8.493, 2.03, 10.982], [7.491, 9.409, 8.611], [9.236, 10.458, 5.524], [0.541, 7.594, 8.042], [9.969, 0.556, 12.931], [6.641, 9.567, 5.495], [3.904, 3.24, 8.703], [10.012, 4.357, 9.073], [6.646, 9.771, 9.93], [6.643, 8.289, 7.81], [3.735, 7.069, 9.875], [7.459, 4.1, 11.263], [4.079, 1.849, 17.183], [7.672, 0.173, 7.602], [0.74, 7.492, 12.667], [0.144, 10.117, 7.809], [0.609, 8.67, 5.64], [5.844, 3.1, 6.939], [0.024, 8.908, 8.89], [0.727, 7.261, 6.441], [7.322, 1.73, 5.416], [0.015, 8.144, 14.003], [1.486, 3.622, 12.72], [4.382, 5.519, 13.437], [1.306, 0.767, 5.884], [0.179, 10.134, 6.179], [0.829, 7.4, 11.037], [0.671, 2.4, 7.857], [5.102, 3.757, 18.892], [3.73, 6.478, 6.708], [7.495, 7.1, 5.682], [4.605, 0.816, 9.992], [7.357, 3.101, 6.322], [4.12, 5.439, 16.799], [10.246, 3.688, 19.016], [7.417, 7.137, 24.156], [1.166, 3.667, 20.445], [2.666, 0.205, 19.012], [8.564, 1.888, 24.584], [9.325, 7.163, 14.531], [8.891, 3.639, 22.771], [7.708, 3.734, 18.665], [10.275, 8.956, 20.913], [3.314, 5.384, 24.582], [0.917, 3.635, 22.578], [0.878, 8.887, 24.537], [1.203, 0.103, 20.446], [8.937, 2.047, 19.034], [8.566, 8.886, 24.584], [6.417, 3.693, 20.45], [6.165, 3.64, 22.572], [3.749, 8.795, 19.269], [3.68, 1.981, 19.25], [1.19, 7.102, 20.478], [7.417, 3.638, 24.158], [3.32, 8.891, 24.58], [6.124, 8.889, 24.525], [4.756, 8.89, 23.051], [10.277, 5.394, 20.922], [10.008, 8.888, 23.062], [3.319, 1.888, 24.58], [7.485, 0.331, 14.695], [3.636, 3.638, 22.763], [7.513, 1.97, 20.567], [2.546, 7.118, 18.908], [2.319, 8.854, 20.734], [3.64, 7.138, 22.771], [1.903, 3.215, 15.257], [4.756, 1.89, 23.051], [7.42, 0.136, 24.157], [0.875, 1.889, 24.539], [10.008, 1.889, 23.063], [2.17, 3.636, 24.161], [6.547, 0.115, 20.477], [0.338, 9.774, 18.421], [8.889, 7.141, 22.766], [6.119, 5.388, 24.528], [2.17, 7.138, 24.162], [6.166, 7.136, 22.57], [0.918, 7.14, 22.577], [7.566, 5.37, 20.642], [3.639, 0.14, 22.764], [2.312, 5.384, 20.707], [1.843, 0.682, 16.066], [2.174, 0.137, 24.163], [2.234, 1.914, 20.753], [6.433, 7.136, 20.45], [7.938, 3.451, 15.419], [10.224, 1.646, 20.633], [5.008, 1.879, 20.828], [0.872, 5.392, 24.529], [5.043, 7.146, 19.001], [8.562, 5.39, 24.581], [4.753, 5.387, 23.053], [3.732, 5.457, 19.187], [6.124, 1.89, 24.524], [5.054, 8.941, 20.904], [7.832, 7.186, 18.903], [9.06, 5.444, 19.171], [7.578, 8.858, 20.781], [8.892, 0.138, 22.772], [0.918, 0.137, 22.582], [6.167, 0.137, 22.571], [9.048, 8.772, 19.308], [10.004, 5.391, 23.057], [4.998, 5.378, 20.885], [8.123, 0.074, 19.028], [5.507, 0.23, 16.893], [6.771, 1.613, 16.908], [6.895, 5.728, 15.584], [6.224, 7.289, 12.825], [3.343, 1.958, 15.199], [0.786, 1.044, 12.141], [4.072, 7.833, 14.863], [8.736, 5.496, 15.357], [3.272, 9.064, 17.202], [5.237, 10.484, 18.843], [5.963, 9.138, 14.001], [4.67, 3.221, 15.014], [9.427, 1.491, 17.118], [1.556, 9.623, 16.865], [9.284, 5.527, 17.047], [3.665, 6.109, 15.051], [6.256, 9.169, 16.421], [9.895, 1.501, 14.248], [2.586, 3.671, 18.926], [10.107, 4.472, 14.41], [10.325, 7.104, 19.014], [4.592, 0.308, 15.178], [1.877, 5.689, 14.588], [5.981, 3.894, 16.701], [8.5, 1.649, 15.525]]}, "structure_after_r2SCAN": {"cell_angstrom": [10.5, 10.5, 30.0], "elements": "O O O O Si O Si O O O O O Si O O Si Si Si O Si Si O O O Si O Si O O Si O O O Si O O O O O Si Si O O Si O O O O O Si Si O O O O O O Si Si O Si O O O Si Si O O Si O O Si O O Hf Hf O O O O O O O O O Hf Hf O Hf O Hf Hf Hf Hf O O Hf O Hf O O O O O O O O Hf Hf O Hf Hf Hf O O O Hf O O O O O O Hf O Hf O O O O O O Hf Hf O O O Hf O O O O Hf Hf O O Nb O O O Nb O O Nb O O Th O O Nb O Nb O O O O O O O Th Nb", "tags": "101100001101111010111001000011101101111100010001011101000000111001010010112112121122211212111222212212111212222211222221211211111212212111122212111111111111111111111111111", "positions_angstrom": [[4.152, 8.652, 9.852], [8.443, 6.073, 7.957], [6.277, 4.557, 12.186], [5.065, 9.805, 12.045], [9.724, 2.888, 8.438], [2.887, 0.908, 8.143], [4.263, 3.494, 7.11], [10.034, 6.24, 5.947], [2.27, 6.849, 10.593], [0.725, 8.897, 10.332], [4.219, 4.968, 6.444], [10.061, 6.568, 10.351], [3.461, 1.809, 9.386], [4.754, 6.176, 10.684], [0.617, 8.457, 15.256], [7.697, 0.242, 5.968], [1.715, 2.072, 11.985], [8.454, 5.959, 6.324], [6.92, 2.653, 10.352], [0.862, 4.144, 13.974], [5.349, 5.893, 12.163], [3.634, 6.554, 8.305], [2.22, 6.694, 6.141], [8.433, 0.65, 11.758], [1.938, 1.7, 7.056], [7.77, 4.581, 5.733], [6.352, 8.117, 6.227], [4.83, 7.526, 6.083], [7.787, 5.303, 10.246], [5.074, 9.875, 10.445], [8.691, 3.303, 11.767], [3.028, 2.708, 6.354], [8.907, 8.834, 9.128], [9.114, 5.659, 9.384], [8.655, 2.882, 7.251], [9.319, 1.814, 9.576], [9.723, 9.464, 13.247], [2.728, 1.489, 13.118], [2.395, 2.202, 10.539], [8.345, 1.967, 10.839], [7.491, 9.409, 8.611], [9.236, 10.458, 5.524], [0.541, 7.594, 8.042], [9.737, 0.48, 12.731], [6.641, 9.567, 5.495], [3.904, 3.24, 8.703], [10.012, 4.357, 9.073], [6.605, 9.784, 9.9], [6.643, 8.289, 7.81], [3.705, 7.085, 9.838], [7.36, 4.047, 11.144], [3.729, 1.759, 16.897], [7.672, 0.173, 7.602], [0.645, 7.459, 12.624], [0.144, 10.117, 7.809], [0.609, 8.67, 5.64], [5.844, 3.1, 6.939], [0.024, 8.908, 8.89], [0.727, 7.261, 6.441], [7.322, 1.73, 5.416], [-0.21, 8.085, 13.876], [1.206, 3.543, 12.496], [4.162, 5.424, 13.191], [1.306, 0.767, 5.884], [0.179, 10.134, 6.179], [0.81, 7.392, 11.009], [0.671, 2.4, 7.857], [4.691, 3.65, 18.577], [3.73, 6.478, 6.708], [7.495, 7.1, 5.682], [4.575, 0.85, 10.008], [7.357, 3.101, 6.322], [3.782, 5.342, 16.562], [9.831, 3.59, 18.713], [6.996, 7.037, 23.818], [0.767, 3.571, 20.107], [2.2, 0.107, 18.611], [8.143, 1.788, 24.245], [9.043, 7.132, 14.324], [8.47, 3.539, 22.432], [7.297, 3.65, 18.355], [9.853, 8.846, 20.582], [2.893, 5.284, 24.243], [0.496, 3.535, 22.24], [0.457, 8.787, 24.198], [0.763, -0.006, 20.094], [8.52, 1.958, 18.73], [8.145, 8.786, 24.246], [5.997, 3.603, 20.134], [5.744, 3.54, 22.233], [3.376, 8.698, 18.97], [3.274, 1.88, 18.938], [0.78, 7.024, 20.135], [6.996, 3.538, 23.819], [2.899, 8.791, 24.242], [5.703, 8.789, 24.187], [4.335, 8.79, 22.712], [9.875, 5.309, 20.591], [9.587, 8.788, 22.723], [2.898, 1.788, 24.241], [7.293, 0.196, 14.473], [3.215, 3.538, 22.424], [7.098, 1.882, 20.258], [2.14, 7.063, 18.558], [1.915, 8.783, 20.405], [3.22, 7.038, 22.432], [1.545, 3.101, 15.029], [4.335, 1.79, 22.712], [6.999, 0.036, 23.819], [0.454, 1.789, 24.2], [9.587, 1.789, 22.724], [1.749, 3.536, 23.822], [6.164, 0.021, 20.171], [-0.081, 9.696, 18.149], [8.468, 7.041, 22.427], [5.698, 5.288, 24.19], [1.749, 7.038, 23.823], [5.746, 7.036, 22.231], [0.498, 7.04, 22.238], [7.163, 5.274, 20.335], [3.218, 0.04, 22.425], [1.898, 5.305, 20.341], [1.518, 0.588, 15.783], [1.753, 0.037, 23.824], [1.818, 1.798, 20.401], [6.036, 7.035, 20.122], [7.609, 3.37, 15.106], [9.799, 1.548, 20.322], [4.587, 1.811, 20.524], [0.451, 5.292, 24.191], [4.642, 7.057, 18.686], [8.141, 5.29, 24.242], [4.332, 5.287, 22.714], [3.321, 5.366, 18.826], [5.703, 1.79, 24.186], [4.666, 8.834, 20.585], [7.419, 7.075, 18.569], [8.656, 5.351, 18.862], [7.181, 8.753, 20.446], [8.471, 0.038, 22.433], [0.497, 0.037, 22.243], [5.746, 0.037, 22.233], [8.633, 8.677, 18.958], [9.583, 5.291, 22.718], [4.584, 5.282, 20.547], [7.702, -0.013, 18.711], [5.158, 0.142, 16.657], [6.433, 1.532, 16.618], [6.539, 5.654, 15.305], [6.146, 7.146, 12.741], [3.006, 1.875, 14.957], [0.516, 0.98, 11.884], [3.808, 7.718, 14.614], [8.388, 5.431, 15.053], [3.069, 9.052, 16.906], [4.801, 10.456, 18.605], [5.771, 8.993, 13.895], [4.295, 3.186, 14.758], [9.11, 1.416, 16.857], [1.3, 9.585, 16.691], [8.911, 5.407, 16.748], [3.395, 6.0, 14.786], [5.993, 9.096, 16.289], [9.657, 1.467, 14.021], [2.178, 3.569, 18.593], [9.805, 4.436, 14.158], [9.915, 7.007, 18.682], [4.334, 0.223, 14.931], [1.615, 5.573, 14.343], [5.664, 3.79, 16.426], [8.222, 1.582, 15.249]]}, "run_times": ["melt and quench of 2 cells with the learned potential PET-MAD, 64 runs (171 atoms): 2,318 to 5,538 s each on 4 vCPUs (AMD EPYC, Intel Xeon).", "r²SCAN relaxation, 128 runs (171 atoms): 137 to 704 s each on 16 vCPUs (AMD EPYC, Intel Xeon).", "HSE06 single point, 4 runs (171 atoms): 494 to 1,164 s each on 16 vCPUs (AMD EPYC, Intel Xeon)."]}